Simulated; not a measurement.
{"formula": "AuAsOS", "space_group": "P2_1", "property": "point defect", "of": {"defect": "F on O's site", "site": ["O", "2a", 0.0804, -0.077, 0.466]}, "method": {"name": "HSE06 supercell at one k-point, with the atoms held where r²SCAN left them after a search in PBEsol, and corrected for its size", "program": "VASP 6.6.1, with our DFT code for the band gap and the permittivities, and pydefect 0.10.1 for the correction"}, "notes": ["Only the nearest neighbours are listed, so longer bonds may be left out.", "The remaining notes are on the crystal's structure and ground state.", "In our tests on compounds of Rh, Ir, Pd, Pt or Au with oxygen or a halogen, the gap in r²SCAN was typically 30 to 50% narrower than HSE06's, which may itself be too wide.", "With spin–orbit coupling a gap in r²SCAN is usually too narrow, so it needn't be nearer the real one than the gap without."], "caution": "Some of these results are doubtful; see the notes after them.", "structure": {"cell": {"a": 6.607, "b": 4.559, "c": 12.325, "beta": 98.16}, "sites": [["Au", "2a", 0.0544, 0, 0.1866], ["Au", "2a", 0.3406, 0.2102, -0.0003], ["As", "2a", 0.0335, 0.7502, 0.5926], ["As", "2a", 0.452, 0.3899, 0.7046], ["O", "2a", 0.0804, -0.077, 0.466], ["O", "2a", 0.2971, 0.6286, 0.6151], ["S", "2a", 0.2229, 0.2003, 0.8141], ["S", "2a", 0.3598, 0.2465, 0.1874]], "relaxed_in": "r²SCAN", "starting_structure": "a calculated one from the Open Quantum Materials Database"}, "values": {"host_band_gap_eV": 2.87, "stable_charges": [1, 0, -1], "transition_levels": [{"charges": "+1/0", "above_valence_band_eV": 1.47, "below_conduction_band_eV": 1.39}, {"charges": "0/-1", "above_valence_band_eV": 1.58, "below_conduction_band_eV": 1.29}]}, "ground_state": {"method": "r²SCAN", "program": "our DFT code", "energy_above_hull_meV_per_atom": 65, "magnetic_order": "none"}, "notes_on_the_results": {"notes": ["Charges from +1 to −1 were calculated, in a supercell of 64 atoms whose images lie 11.3 Å apart. There, at one mean-value k-point, away from Γ, VASP relaxed 13 defect structures with PBEsol, and then, with r²SCAN, the best at each charge that the defect held. A relaxation stops, often at its first step in the second functional, once it is predicted to gain under 4 meV more in the first or 8 meV in the second, and that gain is counted. One that runs out of steps may have up to 50 meV left. The size correction (after Kumagai and Oba) uses a static permittivity of 6.1 to 8.6 by axis. Of two sites it is on the one that is lowest at a charge of +1, by 0.05 eV in PBEsol. Its other charges were started only there, and on another site its levels may differ.", "VASP then ran HSE06 on three of the defect's structures and on the perfect cell, with the atoms held. Those are the states that were stable in r²SCAN or might become so, and the hybrid hasn't tested any other charge. The valence-band top is the perfect cell's highest level, moved by r²SCAN's step from its k-point to the true top, and the gap of 2.9 eV is HSE06's by our DFT code. These values leave out spin–orbit coupling, which narrows the ground state's gap by 0.14 eV.", "As the Fermi level rises through the gap, the defect's charge goes from +1 to 0, then −1. (+1/0) lies 1.47 eV above the valence-band top and 1.39 eV below the conduction-band bottom. (0/−1) lies 1.58 eV above the valence-band top and 1.29 eV below the conduction-band bottom.", "Counting from the valence-band top, the study from r²SCAN's energies, in the same gap, has (+1/0) at 1.47 eV; (0/−1) at 1.54 eV.", "At a charge of +1, it has 1 As at 1.83 Å, where O had 2 As at 1.78 to 1.81 Å (of which 1 As is now 2.44 Å away). At a charge of 0, with one unpaired electron and 67% of the atoms' spin on one As and one Au, it has 1 As at 1.78 Å, where O had 2 As at 1.78 to 1.81 Å (of which 1 As is now 2.87 Å away), and lies 0.6 Å off the site. At a charge of −1, it has 1 As at 1.79 Å, where O had 2 As at 1.78 to 1.81 Å (of which 1 As is now 2.87 Å away), and one As atom has moved 1.0 Å away from the defect's site.", "At a charge of −1 at least one starting structure didn't settle, or rearranged the whole cell, and is left out.", "The charge 0 is stable by only 0.06 eV, which is within this method's error, so it may not be stable at all. HSE06 often makes so wide a gap too narrow, by a few tenths of an eV or, in the widest, by over 2 eV, so levels may lie further from one edge or both than is given, and one just inside the true gap may be missed.", "The remaining notes are on the crystal's structure and ground state.", "The crystal's relaxation moved far from the starting structure."], "on_the_method": {"known_error": "Twenty donors' levels were 0.13 eV from measured ones on average, but the eight deeper than 0.1 eV were 0.3 off and the worst 1.2."}}, "run_times": {"this_property": ["Our DFT code, r²SCAN single point (16 atoms, 32 k-points): 29 s on 4 vCPUs (Intel Xeon).", "Our DFT code, HSE06 single point with band energies (16 atoms, 32 k-points, bands at 6 k-points): 2.5 min on 16 vCPUs (AMD EPYC).", "Our DFT code, r²SCAN single point with band energies (16 atoms, 70 k-points, bands at 4 k-points): 69 s on 4 vCPUs (Intel Xeon).", "Our DFT code, r²SCAN DFPT Γ-point phonons, permittivity and Born charges with their ground state (16 atoms, 40 k-points, further k-points of its own for the field's response): 53 s on 16 vCPUs (AMD EPYC).", "pydefect, finite-size charge corrections, 14 runs: 1 to 4 s each on 4 vCPUs, summing to 34 s.", "Its runs, timed or not, include those on the perfect crystal, and the semilocal search for the defect's structures."]}}